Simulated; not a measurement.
{"formula": "ZnAs", "space_group": "Pbca", "property": "relaxed structure and ground state", "method": {"name": "vdW-DF-cx", "program": "VASP 6.6.1", "in_general": "The crystal is relaxed with density functional theory in VASP, a plane-wave PAW code, using vdW-DF-cx, a nonlocal van der Waals functional, with spin. DFT starts from a learned potential's guess (PET-MAD or PET-OMat) where that lies near the starting structure, and from the starting structure too where the guess goes far. A few collinear magnetic orders are tried wherever a moment survives, and the relaxation keeps the starting symmetry unless such an order lowers it. All this is at 0 K, for perfectly ordered crystals, without zero-point energy, spin–orbit coupling or a Hubbard U. VASP gives the energies, forces and stresses, and our own optimiser moves the atoms and the cell, with the stress corrected for the finite cutoff."}, "structure": {"cell": {"a": 5.661, "b": 7.224, "c": 7.512}, "sites": [["Zn", "8c", 0.0418, 0.1172, 0.1336], ["As", "8c", 0.1378, 0.5748, 0.8976]], "relaxed_in": "vdW-DF-cx", "starting_structure": "a measured one from the Crystallography Open Database", "before_relaxation": {"space_group": "Pbca", "cell": {"a": 5.673, "b": 7.275, "c": 7.557}, "sites": [["Zn", "8c", 0.0414, 0.1202, 0.1355], ["As", "8c", 0.1382, 0.5727, 0.8992]]}}, "values": {"volume_Å3_per_atom": 19.2, "density_g_per_cm3": 6.07, "formation_energy_eV_per_atom": -0.113, "band_gap_eV": 0.24, "least_direct_gap_eV": 0.67, "magnetic_order": "none"}, "measured": ["Measured at 300 K: a = 5.673 Å, b = 7.275 Å and c = 7.557 Å (Fischer et al., Inorganic Chemistry, 2014; COD 4340532). The relaxed volume is 1.5% smaller. In the measured cell, the relaxed fractional coordinates put every atom within 0.03 Å of its measured place."], "notes_on_the_results": {"notes": ["Relaxed ZnAs: space group Pbca, 16 atoms in the primitive cell, 19.20 Å³ per atom, 6.07 g/cm³", "Neighbours: Zn has 4 As at 2.46 to 2.69 Å and 1 Zn at 2.67 Å [ZnAs₄, with angles of 88 to 132°]. As has 1 As at 2.44 Å and 4 Zn at 2.46 to 2.69 Å.", "Formation energy: −0.113 eV per atom, from hcp Zn (space group P6_3/mmc) and grey As (space group R-3m).", "Magnetism: no moments survive from a start with parallel spins.", "Band gap (vdW-DF-cx): 0.24 eV, indirect, from a point near k = (0.45, 0, 0) to a point near k = (0.27, 0.23, 0.13). The least direct gap is 0.67 eV, at a point near k = (0.47, 0, 0). Here k is in the reciprocal axes of the conventional cell."]}, "run_times": {"this_calculation": ["VASP, vdW-DF-cx single point, 3 runs (16 atoms): from 79 s (16 k-points, spin-polarised, light settings) to 1.8 min (64 k-points) on 32 vCPUs (AMD EPYC), summing to 4.7 min.", "The learned potential PET-OMat, finite-difference Hessian to precondition DFT's relaxation, 2 runs (16 atoms): 9 to 10 s each on 4 vCPUs (AMD EPYC).", "VASP, vdW-DF-cx relaxation, 2 runs (16 atoms): 3.0 min (72 k-points, 3 steps) and 3.7 min (36 k-points, 5 steps) on 32 vCPUs.", "VASP, vdW-DF-cx single point with band energies (16 atoms, 72 k-points, bands at 168 k-points): 6.7 min on 32 vCPUs (AMD EPYC).", "Together these used 9.7 vCPU-hours."]}}